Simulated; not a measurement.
{"formula": "DyGaO3", "space_group": "Pnma", "property": "infrared spectrum", "method": {"name": "r²SCAN, from the harmonic vibrations at Γ and the Born charges", "program": "our DFT code", "known_error": "In our tests of r²SCAN on 200 measured infrared and Raman lines of 41 crystals, half of the frequencies were within 1.6% and nine in ten within 7%, soft ones worst, but no intensity was compared with a measurement; none of those tests used our PAW files with 4f in the core."}, "notes": ["By symmetry, the optical modes are 7Ag + 5B1g + 7B2g + 5B3g, seen in Raman spectra alone; 9B1u + 7B2u + 9B3u, seen in infrared spectra alone; and 8Au, seen in neither.", "Only a few kinds of bond are examined in naming a mode's motion, so it may also stretch others.", "The lines are at their harmonic, transverse frequencies. Stability away from Γ wasn't calculated. Intensities are areas, averaged over directions and for a mole of the formula as it's written. A relative one has the largest as 100, and is null where symmetry forbids the line. Brackets give the direction of the field that is absorbed. Only the main shares of the kinetic energy are given.", "The remaining notes are on the crystal's structure and ground state.", "Dy is calculated as trivalent, with its 4f electrons held in the core, so their moment and levels are left out. Its PAW file is pslibrary's, regenerated with an added f projector that was set by agreement with VASP.", "The gap in r²SCAN is usually too narrow, but the 4f levels that are left out, above all Pr's and Tb's, can really lie inside a wide gap, and make the real one narrower still."], "values": {"infrared_active_lines": 25, "strongest_line_cm-1": 318, "its_intensity_km_per_mol": 926, "total_intensity_km_per_mol": 3893, "highest_polar_longitudinal_frequency_cm-1": 657, "lines": [{"frequency_cm-1": 89, "symmetry": "Au", "relative_intensity": null, "raman_active": false, "kinetic_energy": "Dy 83%"}, {"frequency_cm-1": 110, "symmetry": "B3u (∥ a)", "relative_intensity": 0, "raman_active": false, "kinetic_energy": "Dy 77%, Ga 20%"}, {"frequency_cm-1": 113, "symmetry": "B2g", "relative_intensity": null, "raman_active": true, "kinetic_energy": "Dy 98%"}, {"frequency_cm-1": 114, "symmetry": "Ag", "relative_intensity": null, "raman_active": true, "kinetic_energy": "Dy 97%"}, {"frequency_cm-1": 121, "symmetry": "B1u (∥ c)", "relative_intensity": 0, "raman_active": false, "kinetic_energy": "Dy 75%, Ga 22%"}, {"frequency_cm-1": 133, "symmetry": "B3g", "relative_intensity": null, "raman_active": true, "kinetic_energy": "Dy 97%"}, {"frequency_cm-1": 144, "symmetry": "Ag", "relative_intensity": null, "raman_active": true, "kinetic_energy": "Dy 93%"}, {"frequency_cm-1": 152, "symmetry": "B1g", "relative_intensity": null, "raman_active": true, "kinetic_energy": "Dy 89%"}, {"frequency_cm-1": 163, "symmetry": "B2u (∥ b)", "relative_intensity": 1, "raman_active": false, "kinetic_energy": "Ga 79%, Dy 15%"}, {"frequency_cm-1": 165, "symmetry": "Au", "relative_intensity": null, "raman_active": false, "kinetic_energy": "Ga 68%, O 20%"}, {"frequency_cm-1": 166, "symmetry": "B2g", "relative_intensity": null, "raman_active": true, "kinetic_energy": "Dy 99%"}, {"frequency_cm-1": 170, "symmetry": "B2u (∥ b)", "relative_intensity": 19, "raman_active": false, "kinetic_energy": "O 41%, Ga 37%, Dy 22%"}, {"frequency_cm-1": 177, "symmetry": "B1u (∥ c)", "relative_intensity": 14, "raman_active": false, "kinetic_energy": "Ga 40%, Dy 39%, O 21%"}, {"frequency_cm-1": 190, "symmetry": "B3u (∥ a)", "relative_intensity": 2, "raman_active": false, "kinetic_energy": "Ga 59%, Dy 35%"}, {"frequency_cm-1": 193, "symmetry": "Au", "relative_intensity": null, "raman_active": false, "kinetic_energy": "Ga 94%"}, {"frequency_cm-1": 243, "symmetry": "B3u (∥ a)", "relative_intensity": 20, "raman_active": false, "kinetic_energy": "Ga 63%, O 34%"}, {"frequency_cm-1": 249, "symmetry": "B1u (∥ c)", "relative_intensity": 22, "raman_active": false, "kinetic_energy": "Ga 79%"}, {"frequency_cm-1": 251, "symmetry": "Au", "relative_intensity": null, "raman_active": false, "kinetic_energy": "O 58%, Ga 42%"}, {"frequency_cm-1": 264, "symmetry": "B2u (∥ b)", "relative_intensity": 27, "raman_active": false, "kinetic_energy": "Ga 72%, O 28%"}, {"frequency_cm-1": 264, "symmetry": "B1g", "relative_intensity": null, "raman_active": true, "kinetic_energy": "O 94%"}, {"frequency_cm-1": 276, "symmetry": "Ag", "relative_intensity": null, "raman_active": true, "kinetic_energy": "O 93%"}, {"frequency_cm-1": 288, "symmetry": "B1u (∥ c)", "relative_intensity": 47, "raman_active": false, "kinetic_energy": "O 57%, Ga 40%"}, {"frequency_cm-1": 292, "symmetry": "B3u (∥ a)", "relative_intensity": 3, "raman_active": false, "kinetic_energy": "Ga 63%, Dy 20%, O 17%"}, {"frequency_cm-1": 295, "symmetry": "B2u (∥ b)", "relative_intensity": 18, "raman_active": false, "kinetic_energy": "Ga 72%, O 25%"}, {"frequency_cm-1": 296, "symmetry": "Au", "relative_intensity": null, "raman_active": false, "kinetic_energy": "Ga 73%, O 25%"}, {"frequency_cm-1": 318, "symmetry": "B3u (∥ a)", "relative_intensity": 100, "raman_active": false, "kinetic_energy": "O 61%, Ga 36%", "motion": "stretches Ga–O"}, {"frequency_cm-1": 320, "symmetry": "B2g", "relative_intensity": null, "raman_active": true, "kinetic_energy": "O 99%"}, {"frequency_cm-1": 325, "symmetry": "B1u (∥ c)", "relative_intensity": 5, "raman_active": false, "kinetic_energy": "Ga 75%, Dy 15%"}, {"frequency_cm-1": 337, "symmetry": "B3g", "relative_intensity": null, "raman_active": true, "kinetic_energy": "O 97%"}, {"frequency_cm-1": 339, "symmetry": "Ag", "relative_intensity": null, "raman_active": true, "kinetic_energy": "O 100%"}, {"frequency_cm-1": 355, "symmetry": "B1g", "relative_intensity": null, "raman_active": true, "kinetic_energy": "O 98%", "motion": "stretches Ga–O"}, {"frequency_cm-1": 357, "symmetry": "B3u (∥ a)", "relative_intensity": 0, "raman_active": false, "kinetic_energy": "O 85%"}, {"frequency_cm-1": 371, "symmetry": "B1u (∥ c)", "relative_intensity": 10, "raman_active": false, "kinetic_energy": "O 93%"}, {"frequency_cm-1": 377, "symmetry": "B2u (∥ b)", "relative_intensity": 54, "raman_active": false, "kinetic_energy": "O 88%", "motion": "stretches Ga–O"}, {"frequency_cm-1": 377, "symmetry": "B2g", "relative_intensity": null, "raman_active": true, "kinetic_energy": "O 99%"}, {"frequency_cm-1": 394, "symmetry": "Au", "relative_intensity": null, "raman_active": false, "kinetic_energy": "O 92%", "motion": "stretches Ga–O"}, {"frequency_cm-1": 399, "symmetry": "Ag", "relative_intensity": null, "raman_active": true, "kinetic_energy": "O 100%", "motion": "stretches Ga–O"}, {"frequency_cm-1": 404, "symmetry": "B3g", "relative_intensity": null, "raman_active": true, "kinetic_energy": "O 100%", "motion": "stretches Ga–O"}, {"frequency_cm-1": 407, "symmetry": "B1g", "relative_intensity": null, "raman_active": true, "kinetic_energy": "O 99%", "motion": "stretches Ga–O"}, {"frequency_cm-1": 425, "symmetry": "B1u (∥ c)", "relative_intensity": 39, "raman_active": false, "kinetic_energy": "O 89%"}, {"frequency_cm-1": 427, "symmetry": "Ag", "relative_intensity": null, "raman_active": true, "kinetic_energy": "O 98%"}, {"frequency_cm-1": 463, "symmetry": "B3u (∥ a)", "relative_intensity": 13, "raman_active": false, "kinetic_energy": "O 91%"}, {"frequency_cm-1": 495, "symmetry": "B3g", "relative_intensity": null, "raman_active": true, "kinetic_energy": "O 100%"}, {"frequency_cm-1": 511, "symmetry": "B2g", "relative_intensity": null, "raman_active": true, "kinetic_energy": "O 99%"}, {"frequency_cm-1": 515, "symmetry": "Ag", "relative_intensity": null, "raman_active": true, "kinetic_energy": "O 100%"}, {"frequency_cm-1": 533, "symmetry": "B1u (∥ c)", "relative_intensity": 3, "raman_active": false, "kinetic_energy": "O 99%"}, {"frequency_cm-1": 540, "symmetry": "Au", "relative_intensity": null, "raman_active": false, "kinetic_energy": "O 95%", "motion": "stretches Ga–O"}, {"frequency_cm-1": 542, "symmetry": "B2u (∥ b)", "relative_intensity": 2, "raman_active": false, "kinetic_energy": "O 97%", "motion": "stretches Ga–O"}, {"frequency_cm-1": 557, "symmetry": "B2g", "relative_intensity": null, "raman_active": true, "kinetic_energy": "O 100%"}, {"frequency_cm-1": 558, "symmetry": "B3u (∥ a)", "relative_intensity": 8, "raman_active": false, "kinetic_energy": "O 93%", "motion": "stretches Ga–O"}, {"frequency_cm-1": 574, "symmetry": "Au", "relative_intensity": null, "raman_active": false, "kinetic_energy": "O 98%", "motion": "stretches Ga–O"}, {"frequency_cm-1": 574, "symmetry": "B3u (∥ a)", "relative_intensity": 0, "raman_active": false, "kinetic_energy": "O 94%", "motion": "stretches Ga–O"}, {"frequency_cm-1": 586, "symmetry": "B2u (∥ b)", "relative_intensity": 9, "raman_active": false, "kinetic_energy": "O 98%", "motion": "stretches Ga–O"}, {"frequency_cm-1": 601, "symmetry": "B1u (∥ c)", "relative_intensity": 3, "raman_active": false, "kinetic_energy": "O 98%", "motion": "stretches Ga–O"}, {"frequency_cm-1": 634, "symmetry": "B1g", "relative_intensity": null, "raman_active": true, "kinetic_energy": "O 98%", "motion": "stretches Ga–O"}, {"frequency_cm-1": 654, "symmetry": "B2g", "relative_intensity": null, "raman_active": true, "kinetic_energy": "O 100%", "motion": "stretches Ga–O"}, {"frequency_cm-1": 680, "symmetry": "B3g", "relative_intensity": null, "raman_active": true, "kinetic_energy": "O 100%", "motion": "stretches Ga–O"}]}, "structure": {"cell": {"a": 5.532, "b": 7.537, "c": 5.244}, "sites": [["Dy", "4c", 0.0678, 0.25, 0.4814], ["Ga", "4a", 0, 0, 0], ["O", "4c", 0.4657, 0.25, 0.6061], ["O", "8d", 0.1969, 0.5545, 0.6953]], "relaxed_in": "r²SCAN", "starting_structure": "a calculated one from the Materials Project"}, "ground_state": {"method": "r²SCAN", "program": "our DFT code", "energy_above_hull_meV_per_atom": 25, "magnetic_order_without_4f_moments": "none"}, "notes_on_the_results": {"notes": ["The Born charges, as means over directions and each element's atoms, are 3.84 for Dy, 3.31 for Ga and −2.39 for O."]}, "run_times": {"this_property": ["Our DFT code, r²SCAN DFPT Γ-point phonons, permittivity and Born charges with their ground state (20 atoms, 54 k-points, 96-point k-mesh for the field's response in a reduced basis): 5.7 min on 16 vCPUs (AMD EPYC)."]}}